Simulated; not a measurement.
{"formula": "K2SnAsO", "space_group": "P2_1/m", "property": "band gap", "method": {"name": "HSE06, without phonons or spin–orbit coupling, but for the values that name the coupling", "program": "dft", "known_error": "In our tests HSE06 closed several narrow gaps, of up to 0.3 eV, and an optical one of 0.75 eV. A zero can also be false where the real crystal has a lower symmetry."}, "notes": ["The calculation keeps the crystal's symmetry, so it could miss a gap that needs orbitals or charges to order, or atoms to pair."], "caution": "The crystal's structure or ground state is in some doubt; see the notes after the results.", "values": {"band_gap_eV": 0.0, "band_gap_with_spin_orbit_eV": 0.0}, "structure": {"cell": {"a": 6.668, "b": 5.161, "c": 7.406, "beta": 95.94}, "sites": [["K", "2e", 0.0722, 0.25, 0.4061], ["K", "2e", 0.2013, 0.25, 0.9499], ["Sn", "2e", 0.5857, 0.25, 0.6567], ["As", "2e", 0.5619, 0.25, 0.2846], ["O", "2e", 0.8834, 0.25, 0.7237]], "relaxed_in": "r²SCAN+rVV10", "starting_structure": "a calculated one from the Alexandria database"}, "ground_state": {"method": "r²SCAN+rVV10", "program": "dft", "energy_above_hull_meV_per_atom": 94, "band_gap_eV": 0.0, "band_gap_with_spin_orbit_eV": 0.0, "magnetic_order": "none"}, "notes_on_the_results": {"notes": ["When HSE06 is made self-consistent with spin–orbit coupling, there is still no gap.", "The remaining notes are on the crystal's structure and ground state.", "The crystal's relaxation moved far from the starting structure."]}, "run_times": {"this_property": ["HSE06 single point with band energies (10 atoms, 64 k-points, bands at 3 k-points): 10 s on 16 vCPUs (AMD EPYC).", "r²SCAN+SOC single point with band energies (10 atoms, 120 k-points, with a search for the band edges over many further k-points): 10 s on 16 vCPUs (AMD EPYC).", "HSE06+SOC single point with band energies (10 atoms, 64 k-points, bands at 2 k-points): 72 s on 32 vCPUs (AMD EPYC).", "r²SCAN single point (10 atoms, 36 k-points): 5 s on 4 vCPUs (AMD EPYC).", "r²SCAN single point (10 atoms, 360 k-points): 6 s on 16 vCPUs (AMD EPYC).", "r²SCAN single point with band energies (10 atoms, 180 k-points, bands at 264 k-points): 7 s on 16 vCPUs (AMD EPYC).", "Together these used 48 vCPU-minutes."]}}